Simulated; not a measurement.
{"formula": "YSbS3", "space_group": "P2_1/m", "property": "band gap under pressure", "method": {"name": "r²SCAN+rVV10, from cells of slightly less and more volume with the shape and atoms relaxed, at 0 K", "program": "dft", "known_error": "In our tests of r²SCAN on nine mostly stiff crystals without moments, the gap's dE/d ln V was on average 1.0 eV from the measured one and its dE/dP 7 meV per GPa, though a soft crystal's error per GPa can be many times that."}, "notes": ["The slopes leave out spin–orbit coupling, which can change them.", "The remaining notes are on the crystal's structure and ground state.", "Without spin–orbit coupling, a narrow gap in r²SCAN+rVV10 of a compound of Sb, Te, Hg or Tl can be too wide as well as too narrow."], "caution": "Some of these results are doubtful; see the notes after them.", "structure": {"cell": {"a": 7.529, "b": 3.992, "c": 7.664, "beta": 94.54}, "sites": [["Y", "2e", 0.0853, 0.25, 0.241], ["Sb", "2e", 0.4096, 0.25, 0.8234], ["S", "2e", 0.1298, 0.25, 0.6258], ["S", "2e", 0.462, 0.25, 0.3345], ["S", "2e", 0.8115, 0.25, 0.9727]], "relaxed_in": "r²SCAN+rVV10", "starting_structure": "a calculated one from the Alexandria database"}, "values": {"gap_slope_with_pressure_meV_per_GPa": -5.4, "gap_slope_with_log_volume_eV": 0.34, "least_direct_gap_slope_with_log_volume_eV": -0.59, "hydrostatic_bulk_modulus_GPa": 62.0}, "ground_state": {"method": "r²SCAN+rVV10", "program": "dft", "energy_above_hull_meV_per_atom": 32, "band_gap_eV": 0.99, "band_gap_with_spin_orbit_eV": 0.97, "magnetic_order": "none"}, "notes_on_the_results": {"notes": ["With 2% less and more volume (steps of 0.02 in ln V), and the shape and atoms relaxed, the pressure changes by +1.31 and −1.17 GPa, which is a bulk modulus of 62.0 GPa. Each 1% of volume changes a by 0.25%, b by 0.31% and c by 0.44%, and the angles too.", "The r²SCAN+rVV10 gap changes by −5 meV when squeezed and by +8 meV when stretched, so dE/d ln V is 0.34 eV and dE/dP is −5.4 meV per GPa.", "The least direct gap changes by +13 meV when squeezed and by −11 meV when stretched, so its dE/d ln V is −0.59 eV and its dE/dP is 9.5 meV per GPa.", "A slope of under 1 eV in the volume is within the method's error, so even its sign is unsure.", "The remaining notes are on the crystal's structure and ground state.", "The crystal's relaxation moved far from the starting structure.", "The crystal's strongest bonds, judged by their lengths, formed layers before its relaxation, and now form a three-dimensional network."]}, "run_times": {"this_property": ["r²SCAN+rVV10 relaxation in a fixed cell, 9 runs (10 atoms, 168 k-points): from 11 s (3 steps) to 20 s (6 steps) on 16 vCPUs (AMD EPYC), summing to 2.2 min.", "r²SCAN+rVV10 single point with band energies, 3 runs (10 atoms, 40 k-points, bands at 45 k-points): 11 s each on 4 vCPUs (AMD EPYC), summing to 33 s.", "Together these used 38 vCPU-minutes."]}}